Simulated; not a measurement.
{"formula": "La6RuIrPt2", "space_group": "R3", "property": "electric field gradients and quadrupole couplings", "method": {"name": "r²SCAN", "program": "dft", "known_error": "These runs use's own PAW data, which differ from the ground state's."}, "notes": ["The gradients are for atoms at rest. Vzz is the tensor's principal value of largest size. A coupling is the size of eQVzz/h, for the isotope's tabulated quadrupole moment Q (Stone, IAEA, INDC(NDS)-0833, 2021). A site's number counts its element's sites in the structure's order.", "Spin–orbit coupling is left out, which can move the gradients at and beside Ir and Pt. In our tests it moved some heavy elements' by next to nothing, and Bi's in Bi₂Se₃ by over half."], "structure": {"cell": {"a": 7.264, "c": 20.156}, "sites": [["La", "9b", -0.0026, 0.6508, 0], ["La", "9b", 0.0132, 0.3305, 0.8323], ["Ru", "3a", 0, 0, 0.7556], ["Ir", "3a", 0, 0, 0.2518], ["Pt", "3a", 0, 0, 0.0771], ["Pt", "3a", 0, 0, 0.5782]], "relaxed_in": "r²SCAN", "starting_structure": "a calculated one from the Alexandria database"}, "values": {"sites": {"La1": {"Vzz_1e21_V_per_m2": 8.14, "asymmetry": 0.67, "isotope": "139La", "quadrupole_coupling_size_MHz": 40.5, "highest_NQR_line_MHz": 8.27}, "La2": {"Vzz_1e21_V_per_m2": 6.08, "asymmetry": 0.59, "isotope": "139La", "quadrupole_coupling_size_MHz": 30.3, "highest_NQR_line_MHz": 6.26}, "Ru": {"Vzz_1e21_V_per_m2": -1.2, "asymmetry": 0.0, "isotope": "101Ru", "quadrupole_coupling_size_MHz": 13.4, "highest_NQR_line_MHz": 4.01}, "Ir": {"Vzz_1e21_V_per_m2": -4.24, "asymmetry": 0.0, "Vzz_axis": "along c", "isotope": "191Ir", "quadrupole_coupling_size_MHz": 83.6, "highest_NQR_line_MHz": 41.8}, "Pt1": {"Vzz_1e21_V_per_m2": -8.46, "asymmetry": 0.0}, "Pt2": {"Vzz_1e21_V_per_m2": -6.2, "asymmetry": 0.0}}}, "ground_state": {"method": "r²SCAN", "program": "dft", "energy_above_hull_meV_per_atom": 55, "magnetic_order": "none"}, "notes_on_the_results": {"notes": ["By Löwdin's projections in the DFT code, Ir's d orbitals hold 8.14 electrons, and dxy + dx²−y² − (dxz + dyz)/2 − dz² is +0.02, with z along the axis of Vzz. These counts move charge from anions to cations, so they compare only between sites with like neighbours, and to about 0.03 electron. A positive imbalance makes Vzz more positive, but uneven p orbitals, which aren't counted, often outweigh it.", "The gradient at Pt1 and Pt2 is what is left of large parts that cancel.", "The gradient at Ir is less sure than the known error says.", "At La1, La2, Ru, Pt1 and Pt2, a coarser mesh of k-points may change the gradient by up to a quarter, or by 0.04 × 10²¹ V/m² where it is small.", "We haven't compared a gradient at Pt1 and Pt2 with measurement, so the known error doesn't cover it."]}, "run_times": {"this_property": ["r²SCAN single point with electric field gradients (10 atoms, 1,600 k-points): 3.2 min on 16 vCPUs (Intel Xeon).", "r²SCAN single point with electric field gradients on a coarser k-mesh as a check (10 atoms, 9×9×9 k-mesh): 4.7 min on 4 vCPUs (Intel Xeon).", "r²SCAN single point (10 atoms, 324 k-points): 27 s on 16 vCPUs (AMD EPYC).", "Together these used 78 vCPU-minutes."]}}